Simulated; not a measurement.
{"formula": "Cu2CoTeO6", "space_group": "C2/c", "property": "magnetic moments under pressure", "method": {"name": "r²SCAN+U (U = 2.3 eV on Co), from cells of slightly less and more volume with the shape and atoms relaxed, at 0 K", "program": "dft", "known_error": "In our tests of r²SCAN on three strongly magnetic metals, the net moment's fall with pressure was within 12% of the measured one in two of them, but three times too small in YFe₂, and in 29 crystals whose d ln m/d ln V was 1 or more, another meta-GGA found no magnetic order in half, and typically differed by a factor of two in the rest."}, "notes": ["The values leave out spin–orbit coupling.", "The remaining notes are on the crystal's structure and ground state.", "r²SCAN binds monovalent Cu in oxides too weakly against divalent Cu and the metal, by about 0.1 eV for each Cu atom in our test against measurement. So it makes Cu₂O unstable against CuO and Cu, though the real one is stable.", "r²SCAN+U can choose the wrong magnetic order, or give one to a crystal that really has none."], "caution": "Some of these results are doubtful; see the notes after them.", "structure": {"cell": {"a": 9.915, "b": 9.058, "c": 5.178, "beta": 105.32}, "sites": [["Cu", "8f", 0.1996, 0.1008, 0.3588], ["Co", "4e", 0, 0.4134, 0.25], ["Te", "4e", 0, 0.7672, 0.25], ["O", "8f", 0.1088, 0.4035, 0.6529], ["O", "8f", 0.1078, 0.2549, 0.1157], ["O", "8f", 0.121, 0.0911, 0.6569]], "relaxed_in": "r²SCAN+U (U = 2.3 eV on Co)", "starting_structure": "a calculated one from the Alexandria database"}, "values": {"log_moment_slope_with_log_volume": 0.08, "hydrostatic_bulk_modulus_GPa": 124}, "ground_state": {"method": "r²SCAN+U", "program": "dft", "energy_above_hull_meV_per_atom": 98, "magnetic_order": "ferrimagnetic"}, "notes_on_the_results": {"notes": ["With 2% less and more volume (steps of 0.02 in ln V), and the shape and atoms relaxed, in the same magnetic order, the pressure changes by +2.51 and −2.44 GPa, which is a bulk modulus of 124 GPa. Each 1% of volume changes a by 0.25%, b by 0.20% and c by 0.31%, and the angles too.", "The integral of the spin density's size, which is 0.45 μB per atom, changes by −0.15% when squeezed and by +0.18% when stretched, so d ln m/d ln V is 0.08. The net moment doesn't change.", "Its elastic constants didn't settle whether the structure is mechanically stable, and these results are for it with its symmetry kept.", "The remaining notes are on the crystal's structure and ground state.", "The gap depends on the magnetic order: on the k-points of the final runs in r²SCAN+U, an order with opposed spins at +4.6 meV per Cu or Co atom has a gap of about 0.3 eV, where the given order has none.", "The crystal comes out as a metal with its U, which suits insulators: a U favours moments, and an order of charges or orbitals that would open a gap can be missed."]}, "run_times": {"this_property": ["r²SCAN+U relaxation in a fixed cell, 9 runs (20 atoms, 384 k-points, spin-polarised): from 47 s (1 step) to 2.6 min (5 steps) on 16 vCPUs, summing to 16 min."]}}